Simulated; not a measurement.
{"material": "amorphous SiO₂/largely crystalline HfO₂ with an oxide layer of 50% Hg and 50% Zr", "family": "dipole layers between amorphous silica and largely crystalline hafnia", "design": {"dopant": "Zr", "codopant": "Hg", "share": 50}, "added_cations_1e14_per_cm2": {"Hg": 3.63, "Zr": 3.63}, "method": "Learned potentials made this structure. NEP89 quenched the two films, and PET-MAD relaxed them, and then, with every mass set to 25 u, melted the middle of the stack at 5000 K, held it at 3200 K for 4.5 ps, cooled it to 1400 K in 9 ps and then to 100 K, and relaxed it. r²SCAN at 500 eV (PAW, Γ point, dipole correction) then relaxed it for up to 12 steps, towards 0.12 eV/Å. Atoms tagged 0 stayed where the potentials put them, and those tagged 2 moved as one body. The undoped stacks' and crystalline oxides' values were calculated beforehand in the DFT code, with the same PAW files. A threshold shift is the vacuum step of a blank, which is the same stack with a layer of HfO₂, less this stack's.", "check_against_measurements": "This method missed its check: for six elements, differences between mean shifts were 0.32 V off, where 0.25 was allowed and predicting no change gives 0.44. That supports a large change's direction, and not its size. The other quantities are unchecked. No measured shift was compared for Hg. No measured shift was compared for Zr.", "limits": "There is no silicon channel, gate metal or fixed charge, and the layer was put at the interface by hand. The potentials have no explicit long-range electrostatics. PET-MAD's energies favour large dipoles more than r²SCAN's do, so it probably exaggerates differences between layers. The slab's free faces can set its gap. The melt's height is fixed by an assumed volume for each oxide, which the added thickness mostly repeats.", "note": "This is one small glass. Its step scatters from glass to glass by 0.6 to 1.2 V, depending on the layer, so only the mean of many is a prediction. A state's shares are as the DFT code divides it among the atoms, and another division would give other shares.", "zero_of_the_shifts": "The blank only adds HfO₂ to HfO₂, which should shift nothing, yet its vacuum step lies 0.26 ± 0.05 V from that of the stack with no layer, for an unknown cause. So the zero of these shifts is unsure by about that much, and those from the blank were mostly more negative than the measured ones.", "left_out_of_the_mean_because": "the gap was under 0.2 eV", "r2SCAN": {"vacuum_step_hafnia_less_silica_eV": -1.727, "slab_gap_eV": 0.075, "highest_filled_state_shares": {"O": 0.95, "Si": 0.0, "Hf": 0.04, "Zr": 0.0, "Hg": 0.01}, "lowest_empty_state_shares": {"O": 0.95, "Si": 0.0, "Hf": 0.05, "Zr": 0.0, "Hg": 0.0}, "threshold_shift_V": 0.067, "largest_force_left_eV_per_angstrom": 0.765, "dopants": {"Hg": {"effective_coordination_number": 2.55, "oxygen_bond_angstrom": 2.235, "share_of_its_oxygens_on_Si": 0.54, "share_of_its_oxygens_on_Hf": 0.62}, "Zr": {"effective_coordination_number": 5.26, "oxygen_bond_angstrom": 2.073, "share_of_its_oxygens_on_Si": 0.42, "share_of_its_oxygens_on_Hf": 0.58}}, "Si_O_Si_bridges": 41, "oxygens_on_one_Si": 14, "O_O_bonds": 0}, "structure_from_the_learned_potentials": {"cell_angstrom": [10.5, 10.5, 29.0], "elements": "O O O O O O Si O O O O Si O Si O O O O O O Si Si O O O Si O O Si Si O O Si O O O Si Si O O O Si O Si O Si O O O O O Si Si Si O O Si Si O Si O Si O Si O O O Si O O O Si O Hf Hf O O Hf O Hf Hf O O Hf O O Hf O O O O O Hf Hf Hf O O O O O O Hf O Hf O O O Hf O Hf O Hf Hf Hf O O Hf O O O O O O Hf O O O O O O O O Hf O O O Hf Hf O O Hf Hf O O O O O O O O O Zr Hg Zr O Zr Hg O Hg O Hg O Zr O", "tags": "01110010100100101010101110010100001011001011010001100111001001001101110112221122112222222111111122212222122211122111112121111222112112212122211111111111111111111111", "positions_angstrom": [[5.513, 0.102, 5.528], [9.799, 0.794, 10.0], [0.635, 8.262, 13.68], [6.569, 6.339, 9.66], [1.048, 9.253, 6.292], [4.401, 6.578, 8.417], [4.325, 3.638, 9.624], [0.268, 1.223, 5.487], [3.945, 2.607, 13.058], [9.171, 1.807, 7.474], [7.974, 6.078, 5.359], [4.92, 1.85, 12.01], [6.774, 4.021, 6.338], [9.333, 6.546, 8.101], [6.479, 1.992, 12.372], [2.059, 8.61, 8.606], [1.463, 1.779, 11.017], [5.366, 3.629, 8.419], [9.298, 6.484, 9.668], [2.837, 3.448, 8.979], [5.48, 7.46, 9.272], [8.251, 4.642, 6.138], [4.252, 4.901, 10.677], [0.338, 8.318, 10.542], [10.464, 0.05, 12.607], [6.03, 10.327, 8.543], [4.247, 4.987, 6.375], [6.376, 10.485, 10.113], [10.263, 1.562, 8.626], [1.907, 8.169, 10.189], [8.074, 7.434, 7.546], [4.642, 2.486, 6.12], [9.298, 1.867, 5.853], [9.106, 3.44, 5.416], [8.547, 1.034, 14.81], [2.879, 0.58, 6.028], [5.625, 9.672, 11.328], [9.712, 7.275, 11.002], [4.71, 0.629, 8.002], [7.489, 8.835, 5.432], [4.557, 0.233, 11.927], [4.408, 0.924, 6.412], [2.616, 8.807, 11.501], [2.489, 1.863, 17.459], [7.22, 0.104, 7.489], [2.829, 5.532, 11.21], [5.75, 8.758, 8.305], [9.016, 5.047, 7.527], [2.831, 7.26, 6.471], [9.605, 2.423, 12.135], [2.155, 2.061, 19.041], [1.318, 0.357, 6.408], [1.547, 7.996, 7.198], [1.594, 3.137, 10.057], [2.296, 6.594, 10.129], [1.724, 4.32, 11.17], [7.268, 7.373, 6.113], [4.265, 6.544, 6.795], [0.183, 10.208, 15.377], [5.257, 3.793, 6.806], [1.049, 0.831, 7.945], [7.752, 8.294, 12.943], [5.643, 7.14, 6.152], [7.098, 10.354, 5.877], [4.694, 2.368, 10.512], [5.09, 8.256, 10.694], [0.276, 7.023, 7.481], [10.462, 1.224, 11.458], [7.28, 6.847, 13.455], [0.277, 3.045, 9.128], [8.124, 0.929, 5.215], [10.248, 9.609, 13.947], [2.532, 4.829, 19.96], [0.486, 1.942, 23.354], [0.487, 7.197, 23.352], [5.74, 3.095, 23.776], [8.99, 4.611, 20.046], [9.946, 8.446, 18.59], [9.241, 8.346, 23.777], [9.238, 9.782, 22.248], [0.567, 0.736, 19.706], [3.826, 5.537, 17.793], [2.232, 8.344, 23.778], [7.486, 7.198, 23.357], [7.486, 0.692, 21.768], [3.986, 0.692, 21.766], [2.237, 4.531, 22.255], [5.737, 8.346, 23.785], [9.237, 5.904, 23.726], [5.736, 4.703, 20.029], [9.926, 2.078, 18.681], [6.023, 7.11, 18.37], [6.809, 8.847, 18.745], [2.02, 9.111, 16.593], [4.089, 4.01, 19.053], [0.731, 7.403, 19.643], [7.49, 3.419, 21.961], [3.987, 5.944, 21.77], [0.49, 5.935, 21.773], [0.731, 7.67, 17.105], [0.488, 3.409, 21.963], [3.986, 7.195, 23.357], [5.734, 0.654, 23.722], [2.236, 9.78, 22.247], [5.606, 9.605, 20.191], [0.487, 8.659, 21.954], [2.24, 5.902, 23.727], [5.738, 4.535, 22.251], [8.28, 7.627, 19.559], [4.072, 0.174, 19.462], [8.653, 9.06, 14.085], [5.736, 9.783, 22.253], [9.241, 4.533, 22.254], [7.403, 5.813, 19.562], [5.62, 10.247, 17.831], [6.379, 3.613, 17.414], [5.725, 1.769, 17.262], [3.087, 0.325, 17.42], [2.235, 3.091, 23.784], [0.974, 4.919, 17.748], [3.987, 3.418, 21.966], [4.877, 1.972, 19.215], [3.218, 8.126, 17.917], [2.025, 6.447, 18.577], [8.376, 5.506, 17.705], [9.236, 0.652, 23.721], [3.988, 8.666, 21.968], [0.486, 0.685, 21.769], [5.832, 5.733, 15.716], [5.859, 8.527, 15.769], [7.486, 5.945, 21.773], [0.48, 10.204, 17.888], [4.713, 7.06, 16.596], [9.237, 3.094, 23.78], [5.735, 5.904, 23.725], [3.723, 2.865, 17.102], [7.487, 1.948, 23.35], [9.804, 4.06, 18.285], [7.486, 8.666, 21.966], [2.236, 0.65, 23.719], [3.986, 1.944, 23.351], [7.378, 4.666, 16.122], [2.245, 10.073, 20.116], [7.69, 1.109, 17.199], [5.722, 1.029, 15.398], [7.787, 4.054, 14.252], [9.86, 6.101, 12.046], [2.932, 6.214, 12.657], [1.245, 2.073, 16.454], [6.518, 9.328, 12.648], [9.553, 9.906, 20.023], [9.668, 1.262, 16.656], [3.262, 1.102, 14.187], [7.054, 10.052, 15.759], [8.524, 8.272, 11.521], [2.576, 8.091, 13.444], [0.405, 5.183, 13.488], [2.777, 9.751, 14.723], [6.776, 6.03, 11.647], [9.225, 3.308, 16.487], [1.36, 4.271, 15.593], [3.076, 7.426, 15.372], [8.077, 2.361, 13.424], [8.265, 9.106, 17.307]]}, "structure_after_r2SCAN": {"cell_angstrom": [10.5, 10.5, 29.0], "elements": "O O O O O O Si O O O O Si O Si O O O O O O Si Si O O O Si O O Si Si O O Si O O O Si Si O O O Si O Si O Si O O O O O Si Si Si O O Si Si O Si O Si O Si O O O Si O O O Si O Hf Hf O O Hf O Hf Hf O O Hf O O Hf O O O O O Hf Hf Hf O O O O O O Hf O Hf O O O Hf O Hf O Hf Hf Hf O O Hf O O O O O O Hf O O O O O O O O Hf O O O Hf Hf O O Hf Hf O O O O O O O O O Zr Hg Zr O Zr Hg O Hg O Hg O Zr O", "tags": "01110010100100101010101110010100001011001011010001100111001001001101110112221122112222222111111122212222122211122111112121111222112112212122211111111111111111111111", "positions_angstrom": [[5.513, 0.102, 5.528], [9.776, 0.809, 9.98], [0.478, 8.325, 13.549], [6.551, 6.448, 9.839], [1.048, 9.253, 6.292], [4.401, 6.578, 8.417], [4.324, 3.633, 9.612], [0.268, 1.223, 5.487], [4.099, 2.752, 12.957], [9.171, 1.807, 7.474], [7.974, 6.078, 5.359], [5.001, 1.873, 11.942], [6.774, 4.021, 6.338], [9.333, 6.546, 8.101], [6.594, 1.92, 12.198], [2.059, 8.61, 8.606], [1.472, 1.83, 11.012], [5.366, 3.629, 8.419], [9.289, 6.389, 9.673], [2.837, 3.448, 8.979], [5.439, 7.486, 9.31], [8.251, 4.642, 6.138], [4.265, 4.893, 10.672], [0.283, 8.169, 10.592], [10.416, 0.119, 12.475], [6.03, 10.327, 8.543], [4.247, 4.987, 6.375], [6.372, 10.461, 10.123], [10.263, 1.562, 8.626], [1.841, 8.169, 10.153], [8.074, 7.434, 7.546], [4.642, 2.486, 6.12], [9.298, 1.867, 5.853], [9.106, 3.44, 5.416], [8.482, 1.196, 14.463], [2.879, 0.58, 6.028], [5.566, 9.67, 11.312], [9.648, 7.122, 11.051], [4.71, 0.629, 8.002], [7.489, 8.835, 5.432], [4.564, 0.276, 11.95], [4.408, 0.924, 6.412], [2.51, 8.962, 11.391], [2.323, 2.252, 16.989], [7.22, 0.104, 7.489], [2.863, 5.576, 11.182], [5.75, 8.758, 8.305], [9.016, 5.047, 7.527], [2.831, 7.26, 6.471], [9.622, 2.555, 12.029], [2.05, 2.601, 18.572], [1.318, 0.357, 6.408], [1.547, 7.996, 7.198], [1.593, 3.184, 10.046], [2.325, 6.626, 10.1], [1.745, 4.375, 11.152], [7.268, 7.373, 6.113], [4.265, 6.544, 6.795], [0.077, 10.371, 15.168], [5.257, 3.793, 6.806], [1.049, 0.831, 7.945], [7.686, 8.28, 12.975], [5.643, 7.14, 6.152], [7.098, 10.354, 5.877], [4.727, 2.34, 10.446], [4.942, 8.311, 10.676], [0.276, 7.023, 7.481], [10.45, 1.312, 11.388], [7.328, 6.941, 13.72], [0.27, 3.053, 9.132], [8.124, 0.929, 5.215], [10.138, 9.7, 13.781], [2.208, 5.217, 19.625], [0.281, 2.459, 22.86], [0.282, 7.714, 22.858], [5.534, 3.612, 23.281], [8.804, 5.046, 19.466], [9.561, 8.923, 18.315], [9.035, 8.864, 23.283], [9.032, 10.299, 21.754], [0.375, 1.276, 19.225], [3.491, 5.783, 17.473], [2.026, 8.862, 23.284], [7.281, 7.716, 22.863], [7.281, 1.21, 21.273], [3.781, 1.21, 21.271], [2.032, 5.048, 21.761], [5.532, 8.864, 23.29], [9.032, 6.422, 23.232], [5.498, 5.05, 19.59], [9.787, 2.591, 18.116], [5.653, 7.302, 18.086], [6.396, 9.122, 18.132], [1.795, 9.504, 16.376], [3.796, 4.303, 18.784], [0.293, 7.488, 19.412], [7.285, 3.936, 21.467], [3.782, 6.461, 21.276], [0.285, 6.453, 21.278], [0.472, 8.068, 17.074], [0.283, 3.927, 21.469], [3.781, 7.712, 22.862], [5.529, 1.172, 23.228], [2.03, 10.297, 21.753], [5.403, 9.958, 19.704], [0.282, 9.177, 21.46], [2.034, 6.42, 23.233], [5.533, 5.053, 21.757], [7.909, 8.049, 19.114], [3.928, 0.62, 19.015], [8.549, 9.236, 13.991], [5.531, 10.3, 21.759], [9.035, 5.05, 21.76], [7.164, 6.174, 19.057], [5.4, 10.77, 17.432], [6.345, 4.072, 16.763], [5.716, 2.247, 16.838], [2.877, 0.698, 17.073], [2.03, 3.609, 23.289], [0.691, 5.351, 17.259], [3.782, 3.935, 21.472], [4.742, 2.427, 18.743], [2.978, 8.447, 17.697], [1.728, 6.711, 18.202], [8.088, 6.01, 17.095], [9.03, 1.169, 23.227], [3.782, 9.184, 21.474], [0.281, 1.203, 21.275], [5.243, 6.0, 15.257], [5.778, 8.81, 15.932], [7.28, 6.462, 21.279], [0.254, 10.622, 17.56], [4.405, 7.342, 16.381], [9.032, 3.612, 23.286], [5.53, 6.422, 23.231], [3.573, 3.247, 16.592], [7.282, 2.466, 22.856], [9.491, 4.539, 17.566], [7.281, 9.184, 21.472], [2.03, 1.167, 23.225], [3.781, 2.462, 22.857], [7.034, 5.34, 15.406], [2.042, 10.596, 19.652], [7.596, 1.474, 16.793], [5.671, 1.382, 15.008], [7.166, 4.402, 13.59], [9.777, 5.955, 12.13], [2.985, 6.356, 12.589], [1.103, 2.332, 15.969], [6.403, 9.239, 12.658], [9.342, 10.428, 19.632], [9.617, 1.657, 16.189], [3.084, 1.308, 13.922], [6.953, 10.43, 15.403], [8.444, 8.116, 11.567], [2.428, 8.242, 13.274], [0.598, 5.245, 13.558], [2.608, 9.961, 14.493], [6.773, 5.728, 11.754], [9.056, 3.671, 15.717], [2.498, 4.616, 15.117], [2.743, 7.678, 15.26], [8.048, 2.659, 13.218], [8.096, 9.51, 16.998]]}, "run_times": ["melt and quench of 2 cells with the learned potential PET-MAD, 64 runs (164 atoms): 2,432 to 6,068 s each on 4 vCPUs (AMD EPYC, Intel Xeon).", "r²SCAN relaxation, 117 runs (164 atoms): 139 to 2,108 s each on 16 vCPUs (AMD EPYC, Intel Xeon).", "HSE06 single point, 2 runs (164 atoms): 415 to 482 s each on 16 vCPUs (AMD EPYC)."]}